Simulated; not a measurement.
{"formula": "TiW", "space_group": "P2_1/m", "property": "relaxed structure and formation energy", "method": {"name": "r²SCAN", "program": "dft", "known_error": "On alloys and other crystals with few anions or none in our tests, it missed measured formation enthalpies by 0.05 eV per atom and volumes by 1.5% on average. Its competing phases and elements may have used any of our builds. Put on one zero, their energies agreed within 0.13 meV per atom in nine of ten, but about one magnetic run in fifty ended in another state."}, "notes": ["A learned potential took the relaxation's first steps, and DFT finished it. No distortion of lower symmetry was looked for, except any that an order of spins or orbitals brings, so the crystal may be unstable against one.", "The values with spin–orbit coupling rest on a further run, with no atom moved. All the others leave it out.", "The hull is built from a list of measured and predicted phases of these elements, in the same method. Most of those were relaxed by a learned potential and then loosely by DFT, which in a few left the potential's cell as it was.", "In our tests the cohesive energies of 22 transition metals missed by 0.4 eV per atom on average, and a compound carries its elements' errors in proportion.", "The states at the Fermi level are averaged over about 0.1 eV.", "A label such as Ti1 counts that element's sites, in the structure's order.", "The formation energy is relative to ω-Ti (lower in r²SCAN than its usual form) and bcc W."], "structure": {"cell": {"a": 6.361, "b": 4.499, "c": 6.935, "beta": 102.81}, "sites": [["Ti", "2e", 0.1194, 0.25, 0.0136], ["Ti", "2e", 0.2931, 0.25, 0.6654], ["Ti", "2e", 0.6348, 0.25, 0.0147], ["W", "2e", 0.4566, 0.25, 0.3341], ["W", "2e", 0.7888, 0.25, 0.6588], ["W", "2e", 0.9601, 0.25, 0.3371]], "relaxed_in": "r²SCAN", "before_relaxation": {"source": "a calculated one from the Open Quantum Materials Database", "space_group": "P2_1/m", "cell": {"a": 6.348, "b": 4.507, "c": 6.951, "beta": 103}, "sites": [["Ti", "2e", 0.1197, 0.25, 0.0083], ["Ti", "2e", 0.2922, 0.25, 0.6651], ["Ti", "2e", 0.6339, 0.25, 0.0122], ["W", "2e", 0.4571, 0.25, 0.3329], ["W", "2e", 0.789, 0.25, 0.6604], ["W", "2e", 0.9599, 0.25, 0.3349]]}}, "values": {"formation_energy_eV_per_atom": 0.025, "energy_above_hull_meV_per_atom": 79, "cohesive_energy_eV_per_atom": 6.3, "band_gap_eV": 0.0, "states_at_fermi_level_per_eV_per_atom": 1.34, "unenhanced_sommerfeld_coefficient_mJ_per_K2_per_mol_of_atoms": 3.16, "density_g_per_cm3": 11.93, "volume_Å3_per_atom": 16.13, "magnetic_order": "none", "formation_energy_with_spin_orbit_eV_per_atom": 0.034, "band_gap_with_spin_orbit_eV": 0.0, "states_at_fermi_level_with_spin_orbit_per_eV_per_atom": 1.31, "dimensions_of_bonding": 3, "is_polar": false, "nearest_neighbours_Å": {"Ti–W": 2.66, "W–W": 2.69}, "neighbours": {"Ti1": "7 W at 2.66 to 3.27 Å and 7 Ti at 2.70 to 3.28 Å", "Ti2": "10 W (6 at 2.72 to 2.76 and 4 at 3.14 to 3.20 Å) and 4 Ti (2 at 2.87 and 2 at 3.12 Å)", "Ti3": "5 W (3 at 2.69 to 2.85 and 2 at 3.26 Å) and 9 Ti at 2.77 to 3.28 Å", "W1": "7 Ti (5 at 2.70 to 2.76 and 2 at 3.26 Å) and 7 W (3 at 2.72 to 2.74 and 4 at 3.16 to 3.20 Å)", "W2": "6 W at 2.69 to 2.76 Å and 8 Ti at 2.85 to 3.20 Å", "W3": "7 Ti (5 at 2.66 to 2.76 and 2 at 3.27 Å) and 7 W (3 at 2.69 to 2.76 and 4 at 3.15 to 3.20 Å)"}, "lowest_mixture_of_other_formulas": [{"formula": "TiW4", "space_group": "R-3m", "share_of_atoms": 0.625, "formation_energy_eV_per_atom": -0.085, "structure_is_from": "our own calculations"}, {"formula": "Ti", "share_of_atoms": 0.375}], "energy_above_that_mixture_meV_per_atom": 79}, "notes_on_the_results": {"notes": ["Another structure of this formula, one from OQMD in space group Cmmm, lies 33 meV per atom below the crystal. That structure has a formation energy of −0.008 eV per atom and 16.0 Å³ per atom, and is listed with 10 atoms in its primitive cell. On its own mesh of k-points, that structure's gap is zero in r²SCAN.", "Weak moments appear on a coarse mesh of k-points, but not on the finest."]}, "run_times": {"relaxation_and_ground_state": ["The learned potential PET-MAD, first guess at the structure, which DFT may not use (12 atoms): 13 s on 4 vCPUs (AMD EPYC).", "r²SCAN single point, 2 runs (12 atoms): 19 s (168 k-points, light settings) and 31 s (48 k-points, spin-polarised) on 4 vCPUs (AMD EPYC).", "r²SCAN single point, 22 runs: from 13 s (12 atoms, 168 k-points, spin-polarised, light settings) to 94 s (24 atoms, 100 k-points, spin-polarised, light settings) on 16 vCPUs (AMD EPYC), summing to 9.6 min.", "r²SCAN relaxation, 2 runs (12 atoms, 210 k-points, spin-polarised, 9 steps): 88 s to 1.7 min each on 16 vCPUs (AMD EPYC).", "r²SCAN single point with band energies (12 atoms, 240 k-points, bands at 344 k-points): 23 s on 16 vCPUs (AMD EPYC).", "r²SCAN single point with density of states (12 atoms, 120 k-points, 960-point k-mesh for the density of states): 12 s on 16 vCPUs (AMD EPYC).", "r²SCAN+SOC single point with density of states (12 atoms, 120 k-points, 960-point k-mesh for the density of states): 50 s on 16 vCPUs (AMD EPYC).", "Together these used 3.8 vCPU-hours."]}}